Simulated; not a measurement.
{"formula": "CeNiBr6", "space_group": "P-31m", "property": "altermagnetism and spin splitting", "method": {"name": "r²SCAN+U+rVV10 (U = 2.4 eV on Ni)", "program": "dft", "known_error": "Its classing of a given order agreed with a second analysis for all 137 antiferromagnets in our tests, so it is as sure as the calculated order and structure."}, "notes": ["These values belong to the calculated collinear order, which may well not be the real one, and another order would have others.", "In the calculated order, spins are opposed in half of the Ni–Ni pairs at 6.62 Å and in 2/3 at 9.36 Å. The real crystal's pattern can be another.", "The remaining notes are on the crystal's structure and ground state.", "r²SCAN leaves the 4f electron of trivalent Ce at the Fermi level, which can make an insulator a metal. A partly filled 4f shell has several states in r²SCAN, and a calculation can end in one that is up to 0.1 eV per atom above the lowest.", "In our tests on five chlorides and bromides, the gap in r²SCAN with a U was up to 1.5 eV too narrow.", "r²SCAN+U+rVV10 can choose the wrong magnetic order, or give one to a crystal that really has none."], "caution": "The crystal's structure or ground state is in some doubt; see the notes after the results.", "structure": {"cell": {"a": 6.616, "c": 6.618}, "sites": [["Ce", "1a", 0, 0, 0], ["Ni", "1b", 0, 0, 0.5], ["Br", "6k", 0.318, 0, 0.2746]], "relaxed_in": "r²SCAN+U+rVV10 (U = 2.4 eV on Ni)", "starting_structure": "a calculated one from the Alexandria database"}, "values": {"is_altermagnet": false, "largest_spin_moment_within_a_sphere_μB": 1.62}, "ground_state": {"method": "r²SCAN+U+rVV10", "program": "dft", "energy_above_hull_meV_per_atom": 60, "magnetic_order": "antiferromagnetic"}, "notes_on_the_results": {"notes": ["It isn't an altermagnet, since a translation takes one spin's atoms to the other's, which makes the two spins' bands the same at every k-point. None of the orders that were searched is one.", "The remaining notes are on the crystal's structure and ground state.", "Its Ce comes out tetravalent, with no moment, which is doubtful in a compound without N, O, F or Cl: in our tests Ce was trivalent in all 30 such compounds that had a gap and a measured structure, though most of their formulas ask for that. So the real crystal, if it exists, may have moments on Ce, and then a narrower gap or none, whatever the method's usual error."]}}